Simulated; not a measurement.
{"formula": "Sr2MnTaO6", "space_group": "P2_1/c", "property": "electric field gradients and quadrupole couplings", "method": {"name": "r²SCAN+U (U = 1.7 eV on Mn)", "program": "dft", "known_error": "In our tests on 74 crystals, none a known magnet or with a U, 83 quadrupole couplings lay typically 10% from the measured ones, but small ones can be far off, and in four salts with nearly degenerate d orbitals Fe's Mössbauer splittings were mostly 1.6 to 3 times too large."}, "notes": ["The gradients are for atoms at rest. Vzz is the tensor's principal value of largest size. A coupling is the size of eQVzz/h, for the isotope's tabulated quadrupole moment Q (Stone, IAEA, INDC(NDS)-0833, 2021). A site's number counts its element's sites in the structure's order.", "Spin–orbit coupling is left out, which can move the gradients at and beside Ta. In our tests it moved some heavy elements' by next to nothing, and Bi's in Bi₂Se₃ by over half.", "The gradients are those of the magnetic state, whose order, uneven filling of the orbitals or slight distortion can give a site a gradient or an asymmetry that the structure's symmetry forbids. Where it makes a site's atoms differ, the largest is given. An NQR line leaves out the hyperfine field of that order, which would split it.", "The remaining notes are on the crystal's structure and ground state.", "In our tests on oxides, the gap in r²SCAN with a U missed measured ones by 0.5 eV on average, and was about as often too wide as too narrow.", "r²SCAN+U can choose the wrong magnetic order, or give one to a crystal that really has none."], "caution": "Some of these results are doubtful; see the notes after them.", "structure": {"cell": {"a": 5.489, "b": 5.479, "c": 9.956, "beta": 123.09}, "sites": [["Sr", "4e", 0.2446, 0.0113, 0.7494], ["Mn", "2a", 0, 0, 0], ["Ta", "2d", 0.5, 0, 0.5], ["O", "4e", 0.1999, 0.2286, 0.4789], ["O", "4e", 0.25, 0.7209, 0.4787], ["O", "4e", 0.3074, 0.0033, 0.2656]], "relaxed_in": "r²SCAN+U (U = 1.7 eV on Mn)", "starting_structure": "a calculated one from the Open Quantum Materials Database"}, "values": {"sites": {"Sr": {"Vzz_1e21_V_per_m2": -3.0, "asymmetry": 0.56, "isotope": "87Sr", "quadrupole_coupling_size_MHz": 22.2, "highest_NQR_line_MHz": 3.59}, "Mn": {"Vzz_1e21_V_per_m2": -3.69, "asymmetry": 0.09, "Vzz_axis": "at 88° to its shortest bond (to O)", "isotope": "55Mn", "quadrupole_coupling_size_MHz": 29.5, "highest_NQR_line_MHz": 8.82}, "Ta": {"Vzz_1e21_V_per_m2": -16.2, "asymmetry": 0.15, "isotope": "181Ta", "quadrupole_coupling_size_MHz": 1239, "highest_NQR_line_MHz": 265}, "O1": {"Vzz_1e21_V_per_m2": 4.71, "asymmetry": 0.16, "isotope": "17O", "quadrupole_coupling_size_MHz": 2.91, "highest_NQR_line_MHz": 0.869}, "O2": {"Vzz_1e21_V_per_m2": 4.71, "asymmetry": 0.24, "isotope": "17O", "quadrupole_coupling_size_MHz": 2.92, "highest_NQR_line_MHz": 0.866}, "O3": {"Vzz_1e21_V_per_m2": -0.66, "asymmetry": 0.84, "isotope": "17O", "quadrupole_coupling_size_MHz": 0.41, "highest_NQR_line_MHz": 0.111}}}, "ground_state": {"method": "r²SCAN+U", "program": "dft", "energy_above_hull_meV_per_atom": 0, "magnetic_order": "antiferromagnetic"}, "notes_on_the_results": {"notes": ["Among the atoms of Mn, Vzz lies along several different directions.", "By Löwdin's projections, Mn's d orbitals hold 5.01 electrons, and dxy + dx²−y² − (dxz + dyz)/2 − dz² is −0.44, with z along the axis of Vzz. These counts move charge from anions to cations, so they compare only between sites with like neighbours, and to about 0.03 electron. A positive imbalance makes Vzz more positive, but uneven p orbitals, which aren't counted, often outweigh it.", "Where the asymmetry is near 1, Vzz's sign and axis say little.", "The remaining notes are on the crystal's structure and ground state.", "The electrons with a U may settle in several states, and this is the lowest that a search found in this cell."]}, "run_times": {"this_property": ["r²SCAN+U single point with electric field gradients (40 atoms, 75 k-points, spin-polarised): 2.0 min on 16 vCPUs (Intel Xeon).", "r²SCAN+U single point (40 atoms, 75 k-points, spin-polarised): 4.2 min on 16 vCPUs (Intel Xeon).", "Together these used 99 vCPU-minutes."]}}